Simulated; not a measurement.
{"formula": "RbCuScTe3", "space_group": "Cmcm", "property": "band gap", "method": {"name": "HSE06, without phonons or spin–orbit coupling, but for the values that name the coupling", "program": "dft", "known_error": "In our tests HSE06 closed several narrow gaps, of up to 0.3 eV, and an optical one of 0.75 eV. A zero can also be false where the real crystal has a lower symmetry."}, "notes": ["The calculation keeps the crystal's symmetry, so it could miss a gap that needs orbitals or charges to order, or atoms to pair."], "structure": {"cell": {"a": 4.032, "b": 16.617, "c": 10.845}, "sites": [["Rb", "4c", 0, 0.2517, 0.25], ["Cu", "4c", 0, 0.5327, 0.25], ["Sc", "4a", 0, 0, 0], ["Te", "4c", 0, 0.9338, 0.25], ["Te", "8f", 0, 0.3789, 0.5554]], "relaxed_in": "r²SCAN+rVV10", "starting_structure": "a calculated one, made by putting other elements into a structure from the Materials Project or the Crystallography Open Database and relaxing it with the learned potential PET-OMat"}, "values": {"band_gap_eV": 0.0, "band_gap_with_spin_orbit_eV": 0.0}, "ground_state": {"method": "r²SCAN+rVV10", "program": "dft", "energy_above_hull_meV_per_atom": 9, "band_gap_eV": 0.0, "band_gap_with_spin_orbit_eV": 0.0, "magnetic_order": "none"}, "notes_on_the_results": {"notes": ["When HSE06 is made self-consistent with spin–orbit coupling, there is still no gap."]}, "run_times": {"this_property": ["HSE06 single point with band energies (12 atoms, 60 k-points, bands at 10 k-points): 66 s on 16 vCPUs (Intel Xeon).", "HSE06 single point (12 atoms, 60 k-points): 62 s on 16 vCPUs (Intel Xeon).", "r²SCAN+SOC single point with band energies (12 atoms, 80 k-points, with a search for the band edges over many further k-points): 19 s on 16 vCPUs (Intel Xeon).", "HSE06+SOC single point with band energies (12 atoms, 60 k-points, bands at 4 k-points): 11 min on 16 vCPUs (Intel Xeon).", "r²SCAN single point (12 atoms, 48 k-points): 20 s on 4 vCPUs (Intel Xeon).", "r²SCAN single point (12 atoms, 270 k-points): 23 s on 16 vCPUs (Intel Xeon).", "r²SCAN single point with band energies (12 atoms, 120 k-points, bands at 133 k-points): 30 s on 16 vCPUs (Intel Xeon).", "Together these used 3.8 vCPU-hours."]}}